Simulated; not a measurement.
{"formula": "Se", "space_group": "C2/m", "property": "Bader charges", "method": {"name": "r²SCAN+rVV10, with Bader's analysis of the density", "program": "our DFT code", "known_error": "In our tests on over 100 crystals, our DFT code's and VASP's mean charges of an element differed by 0.01 e in the median, and by about 0.3 e at most, in perchlorates, where our DFT code's match a calculation with all the electrons."}, "notes": ["Sites are numbered by element in the order of the structure's list, and are given only where an element's atoms differ by 0.05 e or more.", "A Bader charge is not an oxidation state: in a salt it's usually smaller, and in an alloy it also counts how the atoms share the space.", "Our own script averages the atoms' charges, and gives any maximum of the density on a bond between two like atoms of a non-metal or metalloid to those atoms."], "caution": "The crystal's structure or ground state is in some doubt; see the notes after the results.", "structure": {"cell": {"a": 8.136, "b": 3.72, "c": 5.059, "beta": 92.78}, "sites": [["Se", "2a", 0, 0, 0], ["Se", "4i", 0.395, 0, 0.3303]], "relaxed_in": "r²SCAN+rVV10", "starting_structure": "a calculated one from the Alexandria database"}, "values": {"mean_charges_e": {"Se": 0.0}, "charges_of_unlike_sites_e": {"Se1": 0.08, "Se2": -0.04}, "mean_basin_volumes_Å3": {"Se": 25.5}}, "ground_state": {"method": "r²SCAN+rVV10", "program": "our DFT code", "energy_above_hull_meV_per_atom": 86, "magnetic_order": "none"}, "notes_on_the_results": {"notes": ["The remaining notes are on the crystal's structure and ground state.", "Another structure of this formula, a measured one (COD 9008579) in space group P3_221, whose strongest bonds, judged by their lengths, form chains, lies 86 meV per atom below the crystal.", "At its size, the gap in r²SCAN+rVV10 is typically 20 to 40% too narrow, by our tests, and can be under half the real one."]}, "run_times": {"this_property": ["Our DFT code, r²SCAN+rVV10 single point with Bader charges (3 atoms, 480 k-points): 12 s on 4 vCPUs (AMD EPYC)."]}}